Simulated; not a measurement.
{"formula": "Sr3Ir2C", "space_group": "C2/c", "property": "electric field gradients and quadrupole couplings", "method": {"name": "r²SCAN", "program": "dft", "known_error": "These runs use's own PAW data, which differ from the ground state's."}, "notes": ["The gradients are for atoms at rest. Vzz is the tensor's principal value of largest size. A coupling is the size of eQVzz/h, for the isotope's tabulated quadrupole moment Q (Stone, IAEA, INDC(NDS)-0833, 2021). A site's number counts its element's sites in the structure's order.", "Spin–orbit coupling is left out, which can move the gradients at and beside Ir. In our tests it moved some heavy elements' by next to nothing, and Bi's in Bi₂Se₃ by over half."], "caution": "Some of these results are doubtful; see the notes after them.", "values": {"sites": {"Sr1": {"Vzz_1e21_V_per_m2": 8.58, "asymmetry": 0.05, "isotope": "87Sr", "quadrupole_coupling_size_MHz": 63.3, "highest_NQR_line_MHz": 10.5}, "Sr2": {"Vzz_1e21_V_per_m2": 10.6, "asymmetry": 0.76, "isotope": "87Sr", "quadrupole_coupling_size_MHz": 78.2, "highest_NQR_line_MHz": 12.4}, "Ir": {"Vzz_1e21_V_per_m2": -38.7, "asymmetry": 0.36, "Vzz_axis": "towards a neighbouring C", "isotope": "191Ir", "quadrupole_coupling_size_MHz": 763, "highest_NQR_line_MHz": 390}, "C": {"Vzz_1e21_V_per_m2": -4.29, "asymmetry": 0.09}}}, "structure": {"cell": {"a": 9.406, "b": 8.826, "c": 7.206, "beta": 100.48}, "sites": [["Sr", "4e", 0, 0.1071, 0.25], ["Sr", "8f", 0.1728, 0.4292, 0.9889], ["Ir", "8f", 0.1608, 0.2296, 0.6273], ["C", "4e", 0, 0.7816, 0.25]], "relaxed_in": "r²SCAN", "starting_structure": "a calculated one from the Alexandria database"}, "ground_state": {"method": "r²SCAN", "program": "dft", "energy_above_hull_meV_per_atom": 26, "magnetic_order": "none"}, "notes_on_the_results": {"notes": ["By Löwdin's projections in the DFT code, Ir's d orbitals hold 7.99 electrons, and dxy + dx²−y² − (dxz + dyz)/2 − dz² is +0.54, with z along the axis of Vzz. These counts move charge from anions to cations, so they compare only between sites with like neighbours, and to about 0.03 electron. A positive imbalance makes Vzz more positive, but uneven p orbitals, which aren't counted, often outweigh it.", "The gradient at Ir is less sure than the known error says.", "At Sr1, Sr2 and C, a coarser mesh of k-points may change the gradient by up to a quarter, or by 0.04 × 10²¹ V/m² where it is small."]}, "run_times": {"this_property": ["r²SCAN single point with electric field gradients (12 atoms, 648 k-points): 1.9 min on 4 vCPUs (Intel Xeon).", "r²SCAN single point with electric field gradients on a coarser k-mesh as a check (12 atoms, 320 k-points): 36 s on 4 vCPUs (Intel Xeon).", "r²SCAN single point (12 atoms, 320 k-points): 19 s on 16 vCPUs (AMD EPYC).", "Together these used 15 vCPU-minutes."]}}